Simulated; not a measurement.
{"defect": "interstitial H", "place": "8.6 Å from the electrode's outer plane at interface 1, in the monoclinic HfO₂", "stack": "monoclinic HfO₂(001) between TaN(001) electrodes", "series": ["Interstitial H, in a stack of monoclinic HfO₂(001) between TaN(001) electrodes, by its depth", "Interstitials in the middle of the oxide, in a stack of monoclinic HfO₂(001) between TaN(001) electrodes, by the element", "Interstitial H in the middle of the oxide, for monoclinic HfO₂ between electrodes, by the electrode"], "model": "The clean cell has 310 atoms and an area of 132 Å², with sides of 11.5 and 11.6 Å. It repeats the electrode and the oxide with no vacuum, so it's a shorted capacitor with two interfaces, whose outer planes of metal are 19.0 Å apart. The electrode is 5 atomic planes of stoichiometric rock-salt TaN(001). It's strained by +3.4% and +2.0% in the plane, to fit the oxide, which has r²SCAN's lattice. The oxide has its exact formula, with no further oxygen for the electrode. From interface 1 to 2, its planes of 10 cations have 12, 18, 20, 20, 20, 19 and 11 O atoms before, between and after them. The electrode has drawn O outwards, so that the oxide's outer layers are rebuilt and have O vacancies of their own. The learned potential PET-MAD annealed its faces from 2200 K, with springs that kept the electrode whole and the layers from mixing. r²SCAN took the lowest of 2 such stacks, tried 28 local disturbances on it (none of the last round lowered it by over 0.06 eV), and relaxed its atoms and period. It is one model, and a real interface has many structures. ", "method": "Plane-wave PAW DFT, with waves that fade out about a cutoff of 510 eV and end at 561, a shifted 2×2×1 k-mesh and 0.2 eV of Gaussian smearing, extrapolated to none. The meta-GGA r²SCAN and the screened hybrid HSE06 each relaxed all the atoms, and the meta-GGA LAK is a single point on r²SCAN's structures. Each functional's last run had a search for lower electronic states, and a free spin unless a note says otherwise. A hybrid gives the oxide the widest gap of these, and is the least suited to the metal. The learned potential PET-MAD relaxed 39 starts at this site. r²SCAN relaxed 3 of the resulting forms, and then the lowest with its ions moved as for a higher and a lower charge. HSE06 began from r²SCAN's lowest, from any near rival of another charge, and with those moves if a level lay near the Fermi level. Before r²SCAN's lowest form was chosen, another learned potential relaxed 64 distortions of the best so far, and r²SCAN relaxed 2 of the new forms that it gave. The lattice is the clean stack's. Every formation energy includes r²SCAN's step to a 4×4×1 mesh, which is +0.00 eV. The oxide's band edges are its bulk's in the same functional, lined up by the potential at its inner atoms. The cell is neutral, so any charge on the defect comes from the electrodes, whose Fermi level sets it. Every value is for this cell's 7.5 × 10¹³ defects per cm², with no correction to a lone defect. Inside the oxide that density favours smaller charges, lowers a positive defect's levels and raises a negative one's. No value has vibrations or temperature.", "known_errors": "Against 10 measured barriers for electrons, in stacks with stoichiometric interfaces, HSE06 was 1.34 eV off on average (42% of their size), mostly too low. That failed our check, as it did no better between like cases than predicting no change. Against 8 measured barriers for electrons, in stacks with oxidised interfaces, HSE06 was 0.80 eV off on average (25% of their size), mostly too low. That failed our check, as it did no better between like cases than predicting no change. A defect's shift of the barrier had the measured sign in 9 of 9 cases in HSE06, as a median over sites, though 7 of those medians were under 0.1 eV. No formation energy or size of a shift was checked. Where this model's barriers differ from a real gate's, a defect inside the oxide can take another charge there, and its energy differs by about its charge times that. In r²SCAN, doubling the cell's area (at one k-point) lowered the formation energies of charged defects inside the oxide by 0.07 to 0.21 eV in HfO₂ (four cases, averaging 3.5% of their mean size) and by 0.4 to 0.5 eV in SiO₂ (three, 23%). It moved two in amorphous Al₂O₃ by −0.1 and +0.7 eV, the second of which had rebuilt the small cell's glass, and two at an interface by up to 0.06 eV. A harder search, from other random starts, agreed within 0.02 eV in 22 of 23 sampled cases, and lowered one O vacancy in a glass by 1.4 eV (23%). Both used only PET-MAD. Further starts from another learned potential lowered 5 of 50 cases by over 0.1 eV, by a median of 0.4 eV (19%) and up to 4.8, and the method says whether this case had those. No search annealed, so a lower form can still be missed, above all in a glass.", "notes": ["In HSE06 charge +1 is only 0.05 eV higher.", "In r²SCAN charge +1 is only 0.10 eV higher.", "The clean oxide has filled states of its own in its gap, 0.5 eV under the Fermi level in r²SCAN.", "Only places within 3 to 4 Å of one void were tried."], "conventions": "A formation energy exchanges atoms with H₂ molecules. Edges and peaks count from the Fermi level, and the near atoms' places from the defect, with z rising through the oxide from interface 1 to 2. The barrier runs from the Fermi level to the oxide's conduction edge, and HSE06's is for its own relaxed stack. The bands' shift fades towards a far electrode because the two are shorted. A peak is one in the density of Kohn–Sham states on the oxide's atoms near the defect, between −5 and +2.8 eV, and isn't a charge transition level. An orbital of both spins that lay wholly on those atoms would count as two states. The defect's charge state counts from the clean site, and is inferred from the count of electrons, the spin and the electrode's gain of Bader electrons, where those agree. Other charge states are given if they were found within 0.7 eV in r²SCAN, or 0.35 in HSE06. The electrode's gain is a tenth to four fifths of the charge, since the oxide's polarisation offsets part of it, and its outer layer can take part.", "formation_energy_eV": {"HSE06": 0.19, "LAK": 0.08, "r²SCAN": 0.12}, "inferred_charge_state": {"HSE06": "not clear", "LAK": "not clear", "r²SCAN": "not clear"}, "other_charge_states_found_eV_higher": {"HSE06": {"+1": 0.05}, "LAK": {"+1": 0.24}, "r²SCAN": {"+1": 0.1}}, "agreement_of_the_functionals": {"formation_energy": "the same sign in all, with a spread of 0.11 eV"}, "relaxed_structure": {"HSE06": {"bonds_angstrom": {"H311": {"Hf209": 2.04, "Hf204": 2.18}}, "new_bonds_between_host_atoms_angstrom": {"Hf175–O199": 2.3}, "largest_move_of_a_host_atom_angstrom": {"within 5 Å": 0.77, "beyond": 0.23}, "near_atoms_angstrom": {"H311": [0.0, 0.0, 0.0], "Hf209": [-0.41, -1.99, -0.23], "Hf204": [-1.61, 1.34, -0.59], "O199": [-1.41, -0.71, -1.61], "O229": [-0.72, -1.36, 1.76], "O213": [0.04, 2.36, 0.11], "O218": [1.56, -1.88, 0.71], "Hf238": [1.01, -0.43, 2.31], "O222": [2.33, 0.61, 1.02], "O193": [2.1, 0.88, -1.55], "O188": [1.11, -1.61, -1.95], "O243": [-0.11, 1.26, 2.59], "Hf178": [0.17, -0.11, -2.98], "O184": [-0.69, 1.68, -2.44], "Hf202": [2.86, -0.83, -0.64], "O220": [-2.95, 0.39, 0.76], "Hf208": [2.07, 2.48, -0.18]}}, "r²SCAN": {"bonds_angstrom": {"H311": {"Hf209": 2.04, "Hf204": 2.17}}, "new_bonds_between_host_atoms_angstrom": {"Hf175–O199": 2.31}, "largest_move_of_a_host_atom_angstrom": {"within 5 Å": 0.78, "beyond": 0.21}}}, "other_minima_without_the_electronic_search": {"HSE06": [{"eV_higher": 0.05, "bonded_to": "two Hf"}], "r²SCAN": [{"eV_higher": 0.1, "bonded_to": "three Hf"}, {"eV_higher": 2.13, "bonded_to": "one Hf and one O"}]}, "electrons": {"HSE06": {"oxide_edges_nearest_the_defect_in_the_clean_stack_eV": {"valence": -4.83}, "those_edges_as_the_layer_of_defects_shifts_them_eV": {"valence": -4.7, "conduction": 0.98}, "peaks_that_it_adds_in_that_gap": [{"eV": -3.98, "state": "filled", "states_on_the_near_atoms": 1.7, "mostly_on": ["H311", "O229", "O199", "O213"]}], "bader_electrons_gained_by_the_electrode": 0.06, "bader_charges": {"H311": -0.59, "Hf209": 2.71, "Hf204": 2.75}, "their_changes_from_the_clean_stack": {"Hf209": -0.06, "Hf204": -0.03}, "spin_on_the_near_atoms_muB": 0.37, "shift_of_the_oxide's_bands_eV_by_distance_from_that_interface": {"4 Å": 0.0, "7 Å": 0.08, "10 Å": 0.12, "13 Å": 0.1, "15 Å": 0.07}}, "LAK": {"oxide_edges_nearest_the_defect_in_the_clean_stack_eV": {"valence": -4.2, "conduction": 0.6}, "those_edges_as_the_layer_of_defects_shifts_them_eV": {"valence": -4.06, "conduction": 0.74}, "peaks_that_it_adds_in_that_gap": [{"eV": -3.58, "state": "filled", "states_on_the_near_atoms": 1.6, "mostly_on": ["H311", "O229", "O199", "O213"]}], "bader_electrons_gained_by_the_electrode": 0.06, "bader_charges": {"H311": -0.62, "Hf209": 2.73, "Hf204": 2.75}, "their_changes_from_the_clean_stack": {"Hf209": -0.05, "Hf204": -0.03}, "spin_on_the_near_atoms_muB": 0.37, "shift_of_the_oxide's_bands_eV_by_distance_from_that_interface": {"4 Å": 0.0, "7 Å": 0.09, "10 Å": 0.13, "13 Å": 0.11, "15 Å": 0.07}}, "r²SCAN": {"oxide_edges_nearest_the_defect_in_the_clean_stack_eV": {"valence": -4.02}, "those_edges_as_the_layer_of_defects_shifts_them_eV": {"valence": -3.89, "conduction": 0.69}, "peaks_that_it_adds_in_that_gap": [{"eV": -3.36, "state": "filled", "states_on_the_near_atoms": 1.6, "mostly_on": ["H311", "O229", "O199", "O213"]}], "bader_electrons_gained_by_the_electrode": 0.04, "bader_charges": {"H311": -0.59, "Hf209": 2.67, "Hf204": 2.7}, "their_changes_from_the_clean_stack": {"Hf209": -0.05, "Hf204": -0.03}, "spin_on_the_near_atoms_muB": 0.36, "shift_of_the_oxide's_bands_eV_by_distance_from_that_interface": {"4 Å": -0.01, "7 Å": 0.08, "10 Å": 0.12, "13 Å": 0.1, "15 Å": 0.07}}}, "run_times": ["search of the defect's forms with the learned potential PET-MAD (311 atoms): 804 s on 16 vCPUs (AMD EPYC).", "relaxation with r²SCAN (310 atoms): 14 s on one H200.", "single point with r²SCAN, 4 runs (310 to 311 atoms): 575 to 5,890 s each on 32 vCPUs (AMD EPYC, Intel Xeon).", "relaxation with r²SCAN, 7 runs (311 atoms): 774 to 1,576 s each on 32 vCPUs (AMD EPYC, Intel Xeon).", "relaxations with a learned potential, and not DFT (311 atoms): 16 s on one shared H100.", "single point with r²SCAN (311 atoms): 108 s on one H200.", "single point with HSE06, 4 runs (310 to 311 atoms): 286 to 365 s each on one H200.", "relaxation with HSE06, 3 runs (310 to 311 atoms): 84 to 105 s each on one H200.", "single point with LAK, 3 runs (310 to 311 atoms): 1,750 to 4,675 s each on 32 vCPUs (AMD EPYC, Intel Xeon)."]}